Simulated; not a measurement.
{"formula": "C13H23ClO", "space_group": "P2_1", "property": "electric field gradients and quadrupole couplings", "method": {"name": "r²SCAN+rVV10", "program": "dft", "known_error": "In our tests on 74 crystals, 83 quadrupole couplings of various elements lay typically 10% from the measured ones, and within 25% four times in five, though small ones can be far off."}, "notes": ["The gradients are for atoms at rest. Vzz is the tensor's principal value of largest size. A coupling is the size of eQVzz/h, for the isotope's tabulated quadrupole moment Q (Stone, IAEA, INDC(NDS)-0833, 2021). A site's number counts its element's sites in the structure's order.", "Our tests had no ²H. Where water or a CH₃, NH₃ or NH₄ group turns, a measured coupling is an average, and can be far smaller.", "The remaining notes are on the crystal's structure and ground state.", "In a crystal of molecules, the gap in r²SCAN+rVV10 was typically 35 to 45% narrower than by G₀W₀ in our tests."], "caution": "Some of these results are doubtful; see the notes after them.", "values": {"sites": {"C1": {"Vzz_1e21_V_per_m2": 0.36, "asymmetry": 0.3}, "C2": {"Vzz_1e21_V_per_m2": -0.51, "asymmetry": 0.58}, "C3": {"Vzz_1e21_V_per_m2": -0.28, "asymmetry": 0.26}, "C4": {"Vzz_1e21_V_per_m2": -0.35, "asymmetry": 0.62}, "C5": {"Vzz_1e21_V_per_m2": 0.68, "asymmetry": 0.27}, "C6": {"Vzz_1e21_V_per_m2": 3.41, "asymmetry": 0.17}, "C7": {"Vzz_1e21_V_per_m2": 0.24, "asymmetry": 0.94}, "C8": {"Vzz_1e21_V_per_m2": -0.53, "asymmetry": 0.81}, "C9": {"Vzz_1e21_V_per_m2": 0.44, "asymmetry": 0.29}, "C10": {"Vzz_1e21_V_per_m2": 5.42, "asymmetry": 0.07}, "C11": {"Vzz_1e21_V_per_m2": 0.71, "asymmetry": 0.67}, "C12": {"Vzz_1e21_V_per_m2": 0.27, "asymmetry": 0.77}, "C13": {"Vzz_1e21_V_per_m2": 0.75, "asymmetry": 0.91}, "H1": {"Vzz_1e21_V_per_m2": 2.71, "asymmetry": 0.02, "isotope": "2H", "quadrupole_coupling_size_MHz": 0.187, "highest_NQR_line_MHz": 0.141}, "H2": {"Vzz_1e21_V_per_m2": 2.67, "asymmetry": 0.03, "isotope": "2H", "quadrupole_coupling_size_MHz": 0.185, "highest_NQR_line_MHz": 0.14}, "H3": {"Vzz_1e21_V_per_m2": 2.7, "asymmetry": 0.02, "isotope": "2H", "quadrupole_coupling_size_MHz": 0.186, "highest_NQR_line_MHz": 0.14}, "H4": {"Vzz_1e21_V_per_m2": 2.73, "asymmetry": 0.02, "isotope": "2H", "quadrupole_coupling_size_MHz": 0.189, "highest_NQR_line_MHz": 0.142}, "H5": {"Vzz_1e21_V_per_m2": 2.59, "asymmetry": 0.01, "isotope": "2H", "quadrupole_coupling_size_MHz": 0.179, "highest_NQR_line_MHz": 0.135}, "H6": {"Vzz_1e21_V_per_m2": 2.66, "asymmetry": 0.02, "isotope": "2H", "quadrupole_coupling_size_MHz": 0.184, "highest_NQR_line_MHz": 0.138}, "H7": {"Vzz_1e21_V_per_m2": 2.81, "asymmetry": 0.02, "isotope": "2H", "quadrupole_coupling_size_MHz": 0.194, "highest_NQR_line_MHz": 0.147}, "H8": {"Vzz_1e21_V_per_m2": 2.79, "asymmetry": 0.02, "isotope": "2H", "quadrupole_coupling_size_MHz": 0.193, "highest_NQR_line_MHz": 0.146}, "H9": {"Vzz_1e21_V_per_m2": 2.69, "asymmetry": 0.01, "isotope": "2H", "quadrupole_coupling_size_MHz": 0.186, "highest_NQR_line_MHz": 0.14}, "H10": {"Vzz_1e21_V_per_m2": 2.79, "asymmetry": 0.03, "isotope": "2H", "quadrupole_coupling_size_MHz": 0.193, "highest_NQR_line_MHz": 0.146}, "H11": {"Vzz_1e21_V_per_m2": 2.71, "asymmetry": 0.03, "isotope": "2H", "quadrupole_coupling_size_MHz": 0.187, "highest_NQR_line_MHz": 0.142}, "H12": {"Vzz_1e21_V_per_m2": 2.65, "asymmetry": 0.04, "isotope": "2H", "quadrupole_coupling_size_MHz": 0.183, "highest_NQR_line_MHz": 0.139}, "H13": {"Vzz_1e21_V_per_m2": 2.79, "asymmetry": 0.03, "isotope": "2H", "quadrupole_coupling_size_MHz": 0.193, "highest_NQR_line_MHz": 0.146}, "H14": {"Vzz_1e21_V_per_m2": 2.68, "asymmetry": 0.02, "isotope": "2H", "quadrupole_coupling_size_MHz": 0.185, "highest_NQR_line_MHz": 0.14}, "H15": {"Vzz_1e21_V_per_m2": 2.68, "asymmetry": 0.06, "isotope": "2H", "quadrupole_coupling_size_MHz": 0.185, "highest_NQR_line_MHz": 0.142}, "H16": {"Vzz_1e21_V_per_m2": 2.81, "asymmetry": 0.03, "isotope": "2H", "quadrupole_coupling_size_MHz": 0.194, "highest_NQR_line_MHz": 0.147}, "H17": {"Vzz_1e21_V_per_m2": 2.83, "asymmetry": 0.03, "isotope": "2H", "quadrupole_coupling_size_MHz": 0.195, "highest_NQR_line_MHz": 0.148}, "H18": {"Vzz_1e21_V_per_m2": 2.82, "asymmetry": 0.02, "isotope": "2H", "quadrupole_coupling_size_MHz": 0.195, "highest_NQR_line_MHz": 0.147}, "H19": {"Vzz_1e21_V_per_m2": 2.75, "asymmetry": 0.03, "isotope": "2H", "quadrupole_coupling_size_MHz": 0.19, "highest_NQR_line_MHz": 0.144}, "H20": {"Vzz_1e21_V_per_m2": 2.79, "asymmetry": 0.03, "isotope": "2H", "quadrupole_coupling_size_MHz": 0.193, "highest_NQR_line_MHz": 0.146}, "H21": {"Vzz_1e21_V_per_m2": 4.02, "asymmetry": 0.15, "isotope": "2H", "quadrupole_coupling_size_MHz": 0.278, "highest_NQR_line_MHz": 0.219}, "H22": {"Vzz_1e21_V_per_m2": 2.77, "asymmetry": 0.03, "isotope": "2H", "quadrupole_coupling_size_MHz": 0.191, "highest_NQR_line_MHz": 0.145}, "H23": {"Vzz_1e21_V_per_m2": 2.73, "asymmetry": 0.03, "isotope": "2H", "quadrupole_coupling_size_MHz": 0.188, "highest_NQR_line_MHz": 0.143}, "O": {"Vzz_1e21_V_per_m2": -17.5, "asymmetry": 0.88, "isotope": "17O", "quadrupole_coupling_size_MHz": 10.8, "highest_NQR_line_MHz": 2.91}, "Cl": {"Vzz_1e21_V_per_m2": 31.4, "asymmetry": 0.03, "Vzz_axis": "towards a neighbouring C", "isotope": "35Cl", "quadrupole_coupling_size_MHz": 62.1, "highest_NQR_line_MHz": 31.0}}}, "structure": {"cell": {"a": 6.402, "b": 7.895, "c": 11.916, "beta": 95.03}, "sites": [["C", "2a", 0.0305, -0.0004, 0.1793], ["C", "2a", 0.0354, 0.8836, 0.2819], ["C", "2a", 0.0492, 0.9887, 0.3898], ["C", "2a", 0.155, 0.2674, 0.7256], ["C", "2a", 0.1934, 0.2359, 0.0794], ["C", "2a", 0.2153, 0.1237, 0.1844], ["C", "2a", 0.2163, 0.2308, 0.2925], ["C", "2a", 0.2319, 0.1133, 0.3949], ["C", "2a", 0.3245, 0.5, 0.3945], ["C", "2a", 0.3425, 0.3846, 0.0807], ["C", "2a", 0.3518, 0.4818, 0.1905], ["C", "2a", 0.3768, 0.3785, 0.3006], ["C", "2a", 0.3968, 0.8184, 0.6716], ["H", "2a", 0.0333, 0.9233, 0.1024], ["H", "2a", 0.0356, 0.2914, 0.0736], ["H", "2a", 0.0982, 0.5584, 0.6061], ["H", "2a", 0.0644, 0.9042, 0.4631], ["H", "2a", 0.0605, 0.291, 0.2875], ["H", "2a", 0.1171, 0.571, 0.8281], ["H", "2a", 0.1526, 0.1847, 0.6519], ["H", "2a", 0.1609, 0.1864, 0.8004], ["H", "2a", 0.1781, 0.8068, 0.2832], ["H", "2a", 0.1612, 0.5418, 0.3831], ["H", "2a", 0.2035, 0.1586, 0.0038], ["H", "2a", 0.1998, 0.5475, 0.1876], ["H", "2a", 0.2354, 0.1877, 0.4724], ["H", "2a", 0.3002, 0.3415, 0.7296], ["H", "2a", 0.2986, 0.4696, 0.0106], ["H", "2a", 0.2896, 0.926, 0.6728], ["H", "2a", 0.3508, 0.7231, 0.7304], ["H", "2a", 0.3505, 0.4409, 0.4773], ["H", "2a", 0.3793, 0.0431, 0.3976], ["H", "2a", 0.3787, 0.7641, 0.5869], ["H", "2a", 0.4036, 0.9601, 0.1227], ["H", "2a", 0.425, 0.6122, 0.395], ["H", "2a", 0.471, 0.5812, 0.1916], ["O", "2a", 0.4079, 0.0301, 0.1897], ["Cl", "2a", 0.3936, 0.8166, 0.9534]], "relaxed_in": "r²SCAN+rVV10", "starting_structure": "a measured one from the Crystallography Open Database"}, "ground_state": {"method": "r²SCAN+rVV10", "program": "dft", "energy_above_hull_meV_per_atom": 74, "magnetic_order": "none"}, "notes_on_the_results": {"notes": ["Among the atoms of Cl, Vzz lies along 2 different directions.", "By Löwdin's projections, Cl's p orbital along the axis of Vzz holds 1.35 electrons, and the two across it 1.95 each on average. These counts move charge from anions to cations, so they compare only between sites with like neighbours, and to about 0.03 electron. In our tests such counts followed large changes of a gradient, but not always those of about 10%.", "Where the asymmetry is near 1, Vzz's sign and axis say little.", "The remaining notes are on the crystal's structure and ground state.", "Its volume ends 6% smaller than in the measured structure from which it began. The calculation leaves out thermal and zero-point expansion."]}, "run_times": {"this_property": ["r²SCAN+rVV10 single point with electric field gradients (76 atoms, 72 k-points): 22 s on 16 vCPUs (AMD EPYC).", "r²SCAN+rVV10 single point (76 atoms, 72 k-points): 50 s on 16 vCPUs (Intel Xeon).", "Together these used 19 vCPU-minutes."]}}